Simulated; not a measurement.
{"formula": "BaCa3Ni2", "space_group": "C2/m", "property": "magnetic ground state among collinear orders", "method": {"name": "r²SCAN+rVV10", "program": "dft", "known_error": "On metals of V to Ni other than oxides and halides in our tests, it told rightly whether a magnet has a net moment or is an antiferromagnet in 82 of 96, made strong magnets' net moments 14% too large on average, and gave moments to 13 of 22 that have no magnetic order. Its competing phases and elements may have used any of our builds. Put on one zero, their energies agreed within 0.13 meV per atom in nine of ten, but about one magnetic run in fifty ended in another state."}, "notes": ["The moments are spins alone, and a site's is that within a sphere whose radius is about 0.4 of its atom's shortest bond.", "A label such as Ni1 counts that element's sites, in the structure's order.", "Moments that are too large can reverse the polarisation's sign, as they do in iron.", "In our tests, without rVV10, r²SCAN made most magnetic metals' net moments too large, a few by over half. A weak moment can be several times too large, and even a large one may not be real."], "caution": "Some of these results are doubtful; see the notes after them.", "values": {"magnetic_order": "ferromagnetic", "kind_of_order_is_decided_in_this_method": false, "net_moment_μB_per_formula_unit": 0.19, "magnetisation_T": 0.012, "site_moments_μB": {"Ni1": 0.25}, "spin_polarisation_at_fermi_level_percent": -1, "list_of_orders": [{"order": "parallel spins", "energy_meV_per_magnetic_atom": 0}, {"order": "spins opposed in none of the Ni1–Ni1 pairs at 8.07 Å and all at 10.21 Å", "energy_meV_per_magnetic_atom": 2.0}, {"order": "spins opposed in all of the Ni1–Ni1 pairs at 8.07 Å and none at 10.21 Å", "energy_meV_per_magnetic_atom": 2.1}, {"order": "spins opposed in all of the Ni1–Ni1 pairs at 8.07 Å and all at 10.21 Å", "energy_meV_per_magnetic_atom": 3.2}]}, "structure": {"cell": {"a": 17.771, "b": 4.051, "c": 12.675, "beta": 123.86}, "sites": [["Ba", "4i", 0.1567, 0, 0.246], ["Ca", "4i", 0.157, 0, 0.7587], ["Ca", "4i", 0.4068, 0, 0.5453], ["Ca", "4i", 0.4073, 0, 0.0631], ["Ni", "4i", 0.2389, 0, 0.0316], ["Ni", "4i", 0.2374, 0, 0.5346]], "relaxed_in": "r²SCAN+rVV10", "starting_structure": "a calculated one from the Alexandria database"}, "ground_state": {"method": "r²SCAN+rVV10", "program": "dft", "energy_above_hull_meV_per_atom": 59}, "notes_on_the_results": {"notes": ["By their coarse meshes of k-points, the list's energies can be several meV off.", "The polarisation is averaged over about 0.1 eV, and is negative since it favours the minority spin.", "The magnetic order is undecided, since the lowest states are too close to rank with confidence. The values are for one of them. DFT often gives a metal weak moments that the real one lacks, so this one's may not be real.", "This is the lowest state found from 14 collinear starts. The list's distances and energies, per magnetic atom, are from rougher runs with fewer k-points, on the structure relaxed from parallel spins. With the full k-points, and relaxed only where that promised a gain, the best other state lies 0.6 meV per magnetic atom higher. The list leaves out the state without moments, which lies at +13.9. The atoms that count as magnetic here are half of the Ni."]}}